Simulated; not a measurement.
{"formula": "Ca3Au2In4", "space_group": "C2/m", "property": "Bader charges", "method": {"name": "r²SCAN, with Bader's analysis of the density", "program": "our DFT code", "known_error": "In our tests on over 100 crystals, our DFT code's and VASP's mean charges of an element differed by 0.01 e in the median, and by about 0.3 e at most, in perchlorates, where our DFT code's match a calculation with all the electrons."}, "notes": ["A Bader charge is not an oxidation state: in a salt it's usually smaller, and in an alloy it also counts how the atoms share the space.", "Our own script averages the atoms' charges, and gives any maximum of the density on a bond between two like atoms of a non-metal or metalloid to those atoms.", "Electrons between the atoms, as in an electride, count as an atom's unless the density has a maximum there.", "The values leave out spin–orbit coupling."], "values": {"mean_charges_e": {"Ca": 1.4, "Au": -1.31, "In": -0.4}, "mean_basin_volumes_Å3": {"Ca": 14.8, "Au": 33.2, "In": 29.1}}, "structure": {"cell": {"a": 11.365, "b": 4.734, "c": 9.279, "beta": 114.33}, "sites": [["Ca", "2a", 0, 0, 0], ["Ca", "4i", 0.3157, 0, 0.3618], ["Au", "4i", 0.4009, 0, 0.7321], ["In", "4i", 0.0177, 0, 0.3548], ["In", "4i", 0.2587, 0, 0.9158]], "relaxed_in": "r²SCAN", "starting_structure": "a calculated one from the Alexandria database"}, "ground_state": {"method": "r²SCAN", "program": "our DFT code", "energy_above_hull_meV_per_atom": 26, "magnetic_order": "none"}, "run_times": {"this_property": ["Our DFT code, r²SCAN single point with Bader charges (9 atoms, 432 k-points): 14 s on 16 vCPUs (AMD EPYC)."]}}